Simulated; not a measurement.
{"formula": "Na4In3GaS8", "space_group": "R-3m", "property": "effective masses", "method": {"name": "r²SCAN without spin–orbit coupling or phonons, as the bare bands' conductivity masses, averaged over each edge's carriers at 300 K", "program": "The DFT code and BoltzTraP2 26.3.1", "known_error": "In our tests against HSE06 with spin–orbit coupling, r²SCAN's mean masses were 8% off for the electrons of 12 semiconductors and 13% off for the holes of nine, which were mostly too light."}, "notes": ["A carrier's mass is the harmonic mean over directions.", "The distance to the next band is the least at one k-point, among the states within 0.1 eV of the edge.", "The calculated cell is nearly 4 copies of a smaller one. That folds the bands, so the next band can be the same one, brought from another wavevector.", "The remaining notes are on the crystal's structure and ground state.", "The gap in r²SCAN is typically 20 to 30% too narrow, by our tests."], "structure": {"cell": {"a": 7.545, "c": 19.862}, "sites": [["Na", "3a", 0, 0, 0], ["Na", "9e", 0.5, 0, 0], ["In", "9d", 0.5, 0, 0.5], ["Ga", "3b", 0, 0, 0.5], ["S", "6c", 0, 0, 0.2404], ["S", "18h", 0.1602, 0.8398, 0.5715]], "relaxed_in": "r²SCAN", "starting_structure": "a calculated one from the Alexandria database"}, "values": {"electron_mass_mₑ": 0.41, "electron_masses_by_direction_mₑ": {"in the ab plane": 0.38, "along c": 0.51}, "electron_density_of_states_mass_mₑ": 0.4, "effective_density_of_conduction_states_at_300_K_per_cm3": 6.3e+18, "distance_to_the_next_conduction_band_eV": 0.39, "hole_mass_mₑ": 0.9, "hole_masses_by_direction_mₑ": {"in the ab plane": 0.62, "along c": 8.2}, "hole_density_of_states_mass_mₑ": 5.6, "effective_density_of_valence_states_at_300_K_per_cm3": 3.3e+20, "distance_to_the_next_valence_band_eV": 0.0}, "ground_state": {"method": "r²SCAN", "program": "dft", "energy_above_hull_meV_per_atom": 43, "magnetic_order": "none"}, "run_times": {"this_property": ["r²SCAN single point with band energies, 2 runs (16 atoms, 3×3×3 k-mesh): 7 s (bands at 1 k-point) and 12 s (bands at 28 k-points) on 4 vCPUs (Intel Xeon).", "r²SCAN single point with band energies, 5 runs (16 atoms, 3×3×3 k-mesh): from 8 s to 23 s (both of those: bands at 320 k-points) on 16 vCPUs, summing to 86 s.", "BoltzTraP2, band interpolation and Boltzmann transport (16 atoms, 13 bands, 479 irreducible k-points): 21 s on 4 vCPUs (Intel Xeon).", "Together these used 26 vCPU-minutes."]}}